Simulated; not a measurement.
{"formula": "Sn2P2Se6", "space_group": "P2_1/c", "property": "relaxed structure and ground state", "method": {"name": "SCAN", "program": "VASP 6.6.1", "in_general": "The crystal is relaxed with density functional theory in VASP, a plane-wave PAW code, using SCAN, a meta-GGA functional, with spin. DFT starts from a learned potential's guess (PET-MAD or PET-OMat) where that lies near the starting structure, and from the starting structure too where the guess goes far. A few collinear magnetic orders are tried wherever a moment survives, and the relaxation keeps the starting symmetry unless such an order lowers it. All this is at 0 K, for perfectly ordered crystals, without zero-point energy, spin–orbit coupling, a Hubbard U or long-range dispersion forces. VASP gives the energies, forces and stresses, and our own optimiser moves the atoms and the cell, with the stress corrected for the finite cutoff."}, "notes": ["Its formula, as written here, counts as 2 formula units."], "values": {"volume_Å3_per_atom": 26.83, "density_g_per_cm3": 4.79, "formation_energy_eV_per_atom": -0.254, "band_gap_eV": 1.54, "least_direct_gap_eV": 1.66, "magnetic_order": "none"}, "structure": {"cell": {"a": 6.884, "b": 7.831, "c": 12.068, "beta": 124.42}, "sites": [["Sn", "4e", 0.2457, 0.1383, 0.2901], ["P", "4e", 0.1212, 0.6023, 0.0686], ["Se", "4e", 0.1023, 0.1935, 0.9395], ["Se", "4e", 0.2944, 0.6953, 0.9716], ["Se", "4e", 0.3716, 0.0104, 0.7661]], "relaxed_in": "SCAN", "starting_structure": "a measured one from the Crystallography Open Database", "before_relaxation": {"space_group": "P2_1/c", "cell": {"a": 6.81, "b": 7.679, "c": 11.706, "beta": 124.47}, "sites": [["Sn", "4e", 0.2158, 0.1251, 0.254], ["P", "4e", 0.1249, 0.6062, 0.0649], ["Se", "4e", 0.1083, 0.1916, 0.944], ["Se", "4e", 0.2862, 0.6979, 0.9585], ["Se", "4e", 0.3787, 0.0075, 0.7693]]}}, "measured": ["Measured at an unlisted temperature: a = 6.810 Å, b = 7.679 Å, c = 11.706 Å and β = 124.47° (Soviet Physics, Crystallography 33, 761, 1988; COD 1540830). The relaxed volume is 6.3% larger. In the measured cell, the relaxed fractional coordinates put the farthest atom 0.36 Å from its measured place."], "notes_on_the_results": {"notes": ["Relaxed Sn₂P₂Se₆ (its formula unit is taken as SnPSe₃): space group P2_1/c, 20 atoms in the primitive cell, 26.83 Å³ per atom, 4.79 g/cm³", "Neighbours: Sn has 5 Se at 2.82 to 3.30 Å [2 more Se at 3.50 to 3.56 Å]. P has 3 Se (1 at 2.18, 1 at 2.19 and 1 at 2.21 Å) and 1 P at 2.23 Å. Se1 has 1 P at 2.18 Å and 1 Sn at 2.82 Å (P–Se–Sn 97°). Se2 has 1 P at 2.21 Å and 2 Sn at 2.86 and 3.30 Å. Se3 has 1 P at 2.19 Å and 2 Sn at 2.95 and 3.28 Å. The shortest Sn–P distance is 3.68 Å.", "DFT ends in this structure from the starting structure.", "Formation energy: −0.254 eV per atom, from grey Sn (space group Fd-3m), black P (space group Cmce; measured enthalpies usually start from red P or else from white P, which lies higher) and trigonal Se (space group P3_121).", "Magnetism: no moments survive from a start with parallel spins.", "Band gap (SCAN): 1.54 eV, indirect, from a point near k = (0, 0.28, 0) to a point near k = (0.43, 0, −0.8). The least direct gap is 1.66 eV, at a point near k = (0.46, 0, −0.83). Here k is in the reciprocal axes of the conventional cell."]}, "run_times": {"this_calculation": ["VASP, SCAN single point, 2 runs (20 atoms, 12 k-points, spin-polarised, light settings): 6.4 to 8.2 min each on 4 vCPUs (Intel Xeon).", "VASP, SCAN single point (20 atoms, 36 k-points): 4.8 min on 16 vCPUs (AMD EPYC).", "The learned potential PET-OMat, finite-difference Hessian to precondition DFT's relaxation, 4 runs (20 atoms): 11 to 17 s each on 4 vCPUs, summing to 51 s.", "VASP, SCAN relaxation, 4 runs (20 atoms): from 7.3 min (12 k-points, 3 steps) to 31 min (8 k-points, 12 steps) on 16 vCPUs (AMD EPYC), summing to 82 min.", "VASP, SCAN single point with band energies (20 atoms, 24 k-points, bands at 126 k-points): 22 min on 16 vCPUs (AMD EPYC).", "Together these used 30 vCPU-hours."]}}